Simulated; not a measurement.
{"material": "amorphous Be₀.₇La₀.₃O₁.₁₅ on GaN", "family": "amorphous insulators on GaN and silicon carbide", "design": {"channel": "GaN", "host": "Be", "guest": "La", "share": 0.3, "nitrogen": 0}, "what": "one periodic stack of amorphous Be₀.₇La₀.₃O₁.₁₅ and GaN(0001), with two interfaces", "formula": "Be42Ga120La18H18N120O78", "method": "Quenched from the melt with the learned potential PET-MAD, and partly relaxed in r²SCAN with the channel's inner planes held. The barriers use this stack's line-up, HSE06 edges for the channel, and dielectric-dependent PBE0 edges for the vibrating glass. The channel is two mirrored halves, whose backs are capped with hydrogen and face each other across a gap.", "check_against_measurements": {"summary": "Barriers for holes were compared with 18 photoemission values from three groups, mostly of simple oxides on GaN. A change of insulator within one group's values was 0.63 eV off, against 1.03 eV for predicting no change, but among the metal oxides alone it was hardly better than predicting no change. Barriers for electrons failed the same check (1.6 eV off, no better than no change), and oxynitrides, the interface's own dipole and the other properties are unchecked.", "properties": {"barrier for holes": {"bar": "missed, with an error in a change of 0.63 eV, where 0.5 was allowed and predicting no change gives 1.03", "least_change_taken_as_resolved": "0.65 eV"}}, "failed": {"barrier for electrons": "an error in a change of 1.63 eV, against a bar of 0.50 and 1.60 for predicting no change"}}, "known_limit": "Against 12 measured cases on GaN and SiC, ten of this method's conduction edges were within about 0.8 eV, as often high as low. MgO's was about 3 eV too low, and that of an oxide of Al and Ti 1.5 eV too high. So a change in the barrier for electrons between insulators was no better than predicting none.", "caveats": ["By our own rule, a cell is partly crystallised if its cations' strongest Bragg peak is over half a perfect crystal's. Glassy ones have 0.15 to 0.4 of it, and some lie between.", "The hybrid's gaps of these glasses can miss those of real films by about 2 eV either way. Silica's is 9.9 eV against a measured 8.9 (Afanas'ev and Stesmans, 2000), and MgO's barriers on GaN are 2.3 eV for holes and 0.1 for electrons, against a measured 1.2 and 2.8 (Supardan and colleagues, 2019)."], "quench_ps": 14.4, "partly_crystallised": false, "strongest_bragg_peak_of_the_cations": 0.156, "barriers_ev": {"electrons": 1.945, "holes": 1.478}, "r2scan_gap_at_one_k_point_ev": 2.424, "largest_force_left_ev_angstrom": 0.148, "structure_from_learned_potential": {"lattice_angstrom": [[9.567, 5.524, 0.0], [-9.567, 5.524, 0.0], [0.0, 0.0, 45.119]], "sites_fractional": [["Ga", 0.9997, 0.4946, 0.6228], ["Ga", 0.1608, 0.8277, 0.6203], ["Ga", 0.0043, 0.0022, 0.6187], ["Ga", 0.1749, 0.3337, 0.6189], ["Ga", 0.3306, 0.6596, 0.6244], ["Ga", 0.3357, 0.1704, 0.6223], ["Ga", 0.5031, 0.4991, 0.6206], ["Ga", 0.6703, 0.8307, 0.6232], ["Ga", 0.4882, 0.988, 0.6232], ["Ga", 0.668, 0.3311, 0.6199], ["Ga", 0.832, 0.6577, 0.6206], ["Ga", 0.8364, 0.1624, 0.6224], ["N", 0.1671, 0.6626, 0.608], ["N", 0.3309, 0.9998, 0.6085], ["N", 0.1722, 0.1676, 0.6054], ["N", 0.3391, 0.5025, 0.6065], ["N", 0.4989, 0.8282, 0.6099], ["N", 0.5012, 0.3315, 0.6065], ["N", 0.6691, 0.6664, 0.6078], ["N", 0.8328, 0.9961, 0.607], ["N", 0.6619, 0.1569, 0.6098], ["N", 0.8353, 0.4947, 0.6062], ["N", 0.9949, 0.8281, 0.6068], ["N", 0.0024, 0.3294, 0.6082], ["Ga", 0.1669, 0.6655, 0.5648], ["Ga", 0.3334, 0.0007, 0.5646], ["Ga", 0.168, 0.1671, 0.5632], ["Ga", 0.3346, 0.5013, 0.5639], ["Ga", 0.4996, 0.8321, 0.5654], ["Ga", 0.4996, 0.333, 0.5639], ["Ga", 0.6671, 0.6671, 0.5644], ["Ga", 0.8327, 0.9993, 0.5641], ["Ga", 0.6658, 0.1648, 0.5651], ["Ga", 0.8341, 0.4996, 0.5637], ["Ga", 0.9991, 0.8323, 0.5638], ["Ga", 1.0, 0.333, 0.5645], ["N", 0.0, 0.5, 0.5501], ["N", 0.1667, 0.8333, 0.5501], ["N", 0.0, 0.0, 0.5501], ["N", 0.1667, 0.3333, 0.5501], ["N", 0.3333, 0.6667, 0.5501], ["N", 0.3333, 0.1667, 0.5501], ["N", 0.5, 0.5, 0.5501], ["N", 0.6667, 0.8333, 0.5501], ["N", 0.5, 0.0, 0.5501], ["N", 0.6667, 0.3333, 0.5501], ["N", 0.8333, 0.6667, 0.5501], ["N", 0.8333, 0.1667, 0.5501], ["Ga", 0.0, 0.5, 0.5067], ["Ga", 0.1667, 0.8333, 0.5067], ["Ga", 0.0, 0.0, 0.5067], ["Ga", 0.1667, 0.3333, 0.5067], ["Ga", 0.3333, 0.6667, 0.5067], ["Ga", 0.3333, 0.1667, 0.5067], ["Ga", 0.5, 0.5, 0.5067], ["Ga", 0.6667, 0.8333, 0.5067], ["Ga", 0.5, 0.0, 0.5067], ["Ga", 0.6667, 0.3333, 0.5067], ["Ga", 0.8333, 0.6667, 0.5067], ["Ga", 0.8333, 0.1667, 0.5067], ["N", 0.1667, 0.6667, 0.4925], ["N", 0.3333, 1.0, 0.4925], ["N", 0.1667, 0.1667, 0.4925], ["N", 0.3333, 0.5, 0.4925], ["N", 0.5, 0.8333, 0.4925], ["N", 0.5, 0.3333, 0.4925], ["N", 0.6667, 0.6667, 0.4925], ["N", 0.8333, 1.0, 0.4925], ["N", 0.6667, 0.1667, 0.4925], ["N", 0.8333, 0.5, 0.4925], ["N", 0.0, 0.8333, 0.4925], ["N", 1.0, 0.3333, 0.4925], ["Ga", 0.1667, 0.6667, 0.4492], ["Ga", 0.3333, 1.0, 0.4492], ["Ga", 0.1667, 0.1667, 0.4492], ["Ga", 0.3333, 0.5, 0.4492], ["Ga", 0.5, 0.8333, 0.4492], ["Ga", 0.5, 0.3333, 0.4492], ["Ga", 0.6667, 0.6667, 0.4492], ["Ga", 0.8333, 1.0, 0.4492], ["Ga", 0.6667, 0.1667, 0.4492], ["Ga", 0.8333, 0.5, 0.4492], ["Ga", 0.0, 0.8333, 0.4492], ["Ga", 1.0, 0.3333, 0.4492], ["N", 0.0, 0.5, 0.435], ["N", 0.1667, 0.8333, 0.435], ["N", 0.0, 0.0, 0.435], ["N", 0.1667, 0.3333, 0.435], ["N", 0.3333, 0.6667, 0.435], ["N", 0.3333, 0.1667, 0.435], ["N", 0.5, 0.5, 0.435], ["N", 0.6667, 0.8333, 0.435], ["N", 0.5, 0.0, 0.435], ["N", 0.6667, 0.3333, 0.435], ["N", 0.8333, 0.6667, 0.435], ["N", 0.8333, 0.1667, 0.435], ["Ga", 0.0, 0.5, 0.3916], ["Ga", 0.1667, 0.8333, 0.3916], ["Ga", 0.0, 0.0, 0.3916], ["Ga", 0.1667, 0.3333, 0.3916], ["Ga", 0.3333, 0.6667, 0.3916], ["Ga", 0.3333, 0.1667, 0.3916], ["Ga", 0.5, 0.5, 0.3916], ["Ga", 0.6667, 0.8333, 0.3916], ["Ga", 0.5, 0.0, 0.3916], ["Ga", 0.6667, 0.3333, 0.3916], ["Ga", 0.8333, 0.6667, 0.3916], ["Ga", 0.8333, 0.1667, 0.3916], ["N", 0.1667, 0.6667, 0.3774], ["N", 0.3333, 1.0, 0.3774], ["N", 0.1667, 0.1667, 0.3774], ["N", 0.3333, 0.5, 0.3774], ["N", 0.5, 0.8333, 0.3774], ["N", 0.5, 0.3333, 0.3774], ["N", 0.6667, 0.6667, 0.3774], ["N", 0.8333, 1.0, 0.3774], ["N", 0.6667, 0.1667, 0.3774], ["N", 0.8333, 0.5, 0.3774], ["N", 0.0, 0.8333, 0.3774], ["N", 1.0, 0.3333, 0.3774], ["H", 0.3333, 1.0, 0.3548], ["H", 0.1667, 0.1667, 0.3548], ["H", 0.3333, 0.5, 0.3548], ["H", 0.5, 0.8333, 0.3548], ["H", 0.6667, 0.6667, 0.3548], ["H", 0.6667, 0.1667, 0.3548], ["H", 0.8333, 0.5, 0.3548], ["H", 0.0, 0.8333, 0.3548], ["H", 1.0, 0.3333, 0.3548], ["Ga", 0.9959, 0.4942, 0.9999], ["Ga", 0.1563, 0.8288, 0.0006], ["Ga", 0.0074, 0.014, 0.9992], ["Ga", 0.1683, 0.3349, 0.9994], ["Ga", 0.3242, 0.661, 0.9989], ["Ga", 0.3334, 0.1651, 0.0011], ["Ga", 0.498, 0.4981, 0.9999], ["Ga", 0.6694, 0.8297, 0.0014], ["Ga", 0.4991, 0.999, 0.9995], ["Ga", 0.6687, 0.3321, 0.0018], ["Ga", 0.8278, 0.6625, 0.0015], ["Ga", 0.8327, 0.164, 0.0016], ["N", 0.1605, 0.6636, 0.0142], ["N", 0.3294, 0.9951, 0.0137], ["N", 0.171, 0.1716, 0.0154], ["N", 0.3333, 0.5012, 0.0139], ["N", 0.4969, 0.8287, 0.0125], ["N", 0.5016, 0.3329, 0.014], ["N", 0.6632, 0.6617, 0.0157], ["N", 0.8349, 0.9994, 0.0145], ["N", 0.664, 0.1636, 0.0149], ["N", 0.8346, 0.5001, 0.0149], ["N", 0.9927, 0.8366, 0.0134], ["N", 0.001, 0.3316, 0.0146], ["Ga", 0.166, 0.6661, 0.0574], ["Ga", 0.3331, 0.9994, 0.0573], ["Ga", 0.167, 0.1674, 0.0579], ["Ga", 0.3333, 0.5002, 0.0572], ["Ga", 0.4992, 0.8324, 0.0568], ["Ga", 0.5003, 0.3337, 0.0575], ["Ga", 0.6661, 0.6658, 0.0582], ["Ga", 0.8342, 1.0, 0.0577], ["Ga", 0.6662, 0.1659, 0.0579], ["Ga", 0.8342, 0.5002, 0.058], ["Ga", 0.9989, 0.8344, 0.0573], ["Ga", 0.0008, 0.3334, 0.0576], ["N", 0.0, 0.5, 0.0717], ["N", 0.1667, 0.8333, 0.0717], ["N", 0.0, 0.0, 0.0717], ["N", 0.1667, 0.3333, 0.0717], ["N", 0.3333, 0.6667, 0.0717], ["N", 0.3333, 0.1667, 0.0717], ["N", 0.5, 0.5, 0.0717], ["N", 0.6667, 0.8333, 0.0717], ["N", 0.5, 0.0, 0.0717], ["N", 0.6667, 0.3333, 0.0717], ["N", 0.8333, 0.6667, 0.0717], ["N", 0.8333, 0.1667, 0.0717], ["Ga", 0.0, 0.5, 0.1151], ["Ga", 0.1667, 0.8333, 0.1151], ["Ga", 0.0, 0.0, 0.1151], ["Ga", 0.1667, 0.3333, 0.1151], ["Ga", 0.3333, 0.6667, 0.1151], ["Ga", 0.3333, 0.1667, 0.1151], ["Ga", 0.5, 0.5, 0.1151], ["Ga", 0.6667, 0.8333, 0.1151], ["Ga", 0.5, 0.0, 0.1151], ["Ga", 0.6667, 0.3333, 0.1151], ["Ga", 0.8333, 0.6667, 0.1151], ["Ga", 0.8333, 0.1667, 0.1151], ["N", 0.1667, 0.6667, 0.1293], ["N", 0.3333, 1.0, 0.1293], ["N", 0.1667, 0.1667, 0.1293], ["N", 0.3333, 0.5, 0.1293], ["N", 0.5, 0.8333, 0.1293], ["N", 0.5, 0.3333, 0.1293], ["N", 0.6667, 0.6667, 0.1293], ["N", 0.8333, 1.0, 0.1293], ["N", 0.6667, 0.1667, 0.1293], ["N", 0.8333, 0.5, 0.1293], ["N", 0.0, 0.8333, 0.1293], ["N", 1.0, 0.3333, 0.1293], ["Ga", 0.1667, 0.6667, 0.1727], ["Ga", 0.3333, 1.0, 0.1727], ["Ga", 0.1667, 0.1667, 0.1727], ["Ga", 0.3333, 0.5, 0.1727], ["Ga", 0.5, 0.8333, 0.1727], ["Ga", 0.5, 0.3333, 0.1727], ["Ga", 0.6667, 0.6667, 0.1727], ["Ga", 0.8333, 1.0, 0.1727], ["Ga", 0.6667, 0.1667, 0.1727], ["Ga", 0.8333, 0.5, 0.1727], ["Ga", 0.0, 0.8333, 0.1727], ["Ga", 1.0, 0.3333, 0.1727], ["N", 0.0, 0.5, 0.1869], ["N", 0.1667, 0.8333, 0.1869], ["N", 0.0, 0.0, 0.1869], ["N", 0.1667, 0.3333, 0.1869], ["N", 0.3333, 0.6667, 0.1869], ["N", 0.3333, 0.1667, 0.1869], ["N", 0.5, 0.5, 0.1869], ["N", 0.6667, 0.8333, 0.1869], ["N", 0.5, 0.0, 0.1869], ["N", 0.6667, 0.3333, 0.1869], ["N", 0.8333, 0.6667, 0.1869], ["N", 0.8333, 0.1667, 0.1869], ["Ga", 0.0, 0.5, 0.2303], ["Ga", 0.1667, 0.8333, 0.2303], ["Ga", 0.0, 0.0, 0.2303], ["Ga", 0.1667, 0.3333, 0.2303], ["Ga", 0.3333, 0.6667, 0.2303], ["Ga", 0.3333, 0.1667, 0.2303], ["Ga", 0.5, 0.5, 0.2303], ["Ga", 0.6667, 0.8333, 0.2303], ["Ga", 0.5, 0.0, 0.2303], ["Ga", 0.6667, 0.3333, 0.2303], ["Ga", 0.8333, 0.6667, 0.2303], ["Ga", 0.8333, 0.1667, 0.2303], ["N", 0.1667, 0.6667, 0.2444], ["N", 0.3333, 1.0, 0.2444], ["N", 0.1667, 0.1667, 0.2444], ["N", 0.3333, 0.5, 0.2444], ["N", 0.5, 0.8333, 0.2444], ["N", 0.5, 0.3333, 0.2444], ["N", 0.6667, 0.6667, 0.2444], ["N", 0.8333, 1.0, 0.2444], ["N", 0.6667, 0.1667, 0.2444], ["N", 0.8333, 0.5, 0.2444], ["N", 0.0, 0.8333, 0.2444], ["N", 1.0, 0.3333, 0.2444], ["H", 0.3333, 1.0, 0.267], ["H", 0.1667, 0.1667, 0.267], ["H", 0.3333, 0.5, 0.267], ["H", 0.5, 0.8333, 0.267], ["H", 0.6667, 0.6667, 0.267], ["H", 0.6667, 0.1667, 0.267], ["H", 0.8333, 0.5, 0.267], ["H", 0.0, 0.8333, 0.267], ["H", 1.0, 0.3333, 0.267], ["La", 0.2597, 0.2762, 0.8527], ["O", 0.2645, 0.2662, 0.9122], ["O", 0.5597, 0.393, 0.8164], ["La", 0.3012, 0.8518, 0.9322], ["La", 0.8159, 0.5683, 0.749], ["O", 0.1387, 0.8222, 0.6603], ["O", 0.7189, 0.5522, 0.8563], ["Be", 0.2211, 0.4743, 0.675], ["O", 0.9184, 0.4832, 0.8752], ["La", 0.3159, 0.2376, 0.7737], ["O", 0.1903, 0.3403, 0.9586], ["Be", 0.0725, 0.4656, 0.7785], ["Be", 0.8193, 0.2965, 0.949], ["O", 0.2963, 0.8655, 0.8153], ["O", 0.7281, 0.2465, 0.7337], ["O", 0.2222, 0.3446, 0.6595], ["Be", 0.4023, 0.9629, 0.7905], ["O", 0.445, 0.7801, 0.9063], ["O", 0.2961, 0.0727, 0.8498], ["Be", 0.8206, 0.3824, 0.8986], ["O", 0.1413, 0.1826, 0.7036], ["Be", 0.4711, 0.5845, 0.8285], ["Be", 0.5162, 0.3965, 0.7294], ["La", 0.921, 0.2362, 0.7095], ["O", 0.6451, 0.4652, 0.7076], ["O", 0.8868, 0.2044, 0.7801], ["Be", 0.8151, 0.8851, 0.7445], ["O", 0.4313, 0.7856, 0.7176], ["Be", 0.1705, 0.1712, 0.671], ["Be", 0.9124, 0.283, 0.8118], ["O", 0.4582, 0.5177, 0.8603], ["O", 0.503, 0.9402, 0.7719], ["La", 0.733, 0.7737, 0.8697], ["O", 0.1181, 0.8106, 0.9606], ["O", 0.4218, 0.9433, 0.6661], ["O", 0.6969, 0.8147, 0.9615], ["Be", 0.178, 0.9098, 0.7402], ["Be", 0.2805, 0.0193, 0.8817], ["Be", 0.6851, 0.1082, 0.8453], ["Be", 0.3279, 0.5803, 0.7961], ["Be", 0.2201, 0.2142, 0.9482], ["O", 0.333, 0.1789, 0.9605], ["O", 0.8438, 0.6029, 0.8013], ["O", 0.1583, 0.9232, 0.9006], ["La", 0.9521, 0.856, 0.9339], ["Be", 0.0703, 0.556, 0.8854], ["O", 0.8003, 0.2536, 0.914], ["Be", 0.0395, 0.896, 0.7745], ["Be", 0.7746, 0.4952, 0.9452], ["O", 0.2468, 0.9033, 0.7118], ["Be", 0.6646, 0.4828, 0.6728], ["O", 0.1631, 0.436, 0.707], ["O", 0.635, 0.013, 0.6985], ["O", 0.3831, 0.3953, 0.7116], ["O", 0.5162, 0.518, 0.959], ["La", 0.3864, 0.5433, 0.9197], ["Be", 0.0677, 0.1014, 0.7321], ["Be", 0.2685, 0.8924, 0.6785], ["Be", 0.217, 0.3326, 0.7187], ["O", 0.9686, 0.6325, 0.7072], ["O", 0.7034, 0.345, 0.9606], ["O", 0.0922, 0.1642, 0.8055], ["O", 0.2246, 0.5844, 0.7743], ["La", 0.971, 0.8517, 0.6906], ["O", 0.6832, 0.8423, 0.6648], ["Be", 0.8256, 0.5625, 0.881], ["O", 0.3701, 0.463, 0.8025], ["Be", 0.4723, 0.1613, 0.861], ["O", 0.5223, 0.4923, 0.6617], ["O", 0.7955, 0.7491, 0.7258], ["La", 0.0101, 0.2213, 0.9173], ["Be", 0.1239, 0.5242, 0.9441], ["O", 0.1351, 0.0184, 0.7485], ["Be", 0.5328, 0.5034, 0.7927], ["O", 0.8254, 0.165, 0.9612], ["O", 0.6281, 0.647, 0.8134], ["Be", 0.6026, 0.2734, 0.8123], ["Be", 0.6565, 0.6585, 0.9486], ["Be", 0.2571, 0.9913, 0.8177], ["O", 0.3141, 0.6239, 0.6645], ["O", 0.1233, 0.2583, 0.7512], ["O", 0.498, 0.998, 0.9584], ["O", 0.8345, 0.1369, 0.6627], ["O", 0.4867, 0.2386, 0.7398], ["O", 0.026, 0.4355, 0.8111], ["Be", 0.9276, 0.5704, 0.6762], ["Be", 0.0274, 0.2023, 0.779], ["O", 0.4294, 0.0549, 0.8921], ["Be", 0.5588, 0.4414, 0.8552], ["O", 0.0816, 0.7801, 0.7605], ["O", 0.7946, 0.6323, 0.9596], ["O", 0.693, 0.2914, 0.7844], ["O", 0.6497, 0.8401, 0.7495], ["Be", 0.488, 0.8922, 0.6918], ["O", 0.0522, 0.0673, 0.9582], ["O", 0.5494, 0.4871, 0.7591], ["La", 0.1744, 0.6446, 0.7251], ["O", 0.6413, 0.6756, 0.9142], ["O", 0.5868, 0.1687, 0.8389], ["O", 0.6622, 0.3458, 0.6601], ["O", 0.9191, 0.7273, 0.8866], ["O", 0.0446, 0.0346, 0.6578], ["O", 0.0956, 0.9262, 0.8086], ["O", 0.6332, 0.9521, 0.8534], ["Be", 0.9273, 0.1142, 0.8468], ["O", 0.856, 0.9743, 0.9062], ["O", 0.9055, 0.0212, 0.7248], ["O", 0.421, 0.6925, 0.82], ["O", 0.1355, 0.5054, 0.9098], ["O", 0.9841, 0.4821, 0.663], ["O", 0.4911, 0.3035, 0.8732], ["O", 0.0478, 0.2065, 0.8679], ["O", 0.8217, 0.6224, 0.6619], ["Be", 0.7249, 0.9924, 0.6752], ["La", 0.3997, 0.8271, 0.8567], ["Be", 0.7163, 0.5633, 0.821], ["Be", 0.6113, 0.2354, 0.7553], ["Be", 0.0734, 0.7865, 0.8832], ["La", 0.6856, 0.8972, 0.7993], ["O", 0.9633, 0.4449, 0.7547], ["O", 0.8377, 0.1809, 0.8366], ["Be", 0.5313, 0.8751, 0.7446], ["Be", 0.995, 0.9924, 0.8101], ["La", 0.662, 0.9636, 0.9279], ["O", 0.1507, 0.7104, 0.8722], ["La", 0.0606, 0.6703, 0.814], ["La", 0.5668, 0.6616, 0.7074], ["La", 0.4994, 0.2658, 0.924], ["O", 0.3777, 0.09, 0.7933], ["O", 0.3371, 0.2009, 0.6641], ["O", 0.2709, 0.6339, 0.9583], ["O", 0.7497, 0.4663, 0.9115], ["Be", 0.8226, 0.2958, 0.7647], ["O", 0.895, 0.905, 0.7778], ["Be", 0.3807, 0.3624, 0.6749], ["O", 0.8836, 0.9632, 0.8354], ["O", 0.9758, 0.4563, 0.9584], ["La", 0.549, 0.1817, 0.6941]]}, "structure_after_r2scan": {"lattice_angstrom": [[9.567, 5.524, 0.0], [-9.567, 5.524, 0.0], [0.0, 0.0, 45.119]], "sites_fractional": [["Ga", 0.9976, 0.495, 0.6229], ["Ga", 0.1641, 0.8313, 0.6204], ["Ga", 0.0026, 0.0032, 0.6198], ["Ga", 0.1666, 0.3337, 0.6182], ["Ga", 0.3279, 0.6603, 0.6235], ["Ga", 0.3347, 0.1746, 0.6218], ["Ga", 0.5025, 0.5001, 0.622], ["Ga", 0.6618, 0.8327, 0.6234], ["Ga", 0.4905, 0.9914, 0.6227], ["Ga", 0.6668, 0.3322, 0.6199], ["Ga", 0.8335, 0.6611, 0.6214], ["Ga", 0.8332, 0.1643, 0.6222], ["N", 0.1643, 0.6635, 0.6077], ["N", 0.3323, 0.0039, 0.6084], ["N", 0.1688, 0.1681, 0.6055], ["N", 0.3376, 0.5009, 0.607], ["N", 0.4947, 0.8289, 0.6085], ["N", 0.5014, 0.3351, 0.6065], ["N", 0.6684, 0.6694, 0.609], ["N", 0.8299, 0.9962, 0.608], ["N", 0.6613, 0.1592, 0.6089], ["N", 0.8341, 0.4974, 0.6064], ["N", 0.9965, 0.831, 0.6075], ["N", 0.9962, 0.33, 0.607], ["Ga", 0.1664, 0.6655, 0.5647], ["Ga", 0.3337, 0.0013, 0.5647], ["Ga", 0.1676, 0.167, 0.5633], ["Ga", 0.3348, 0.501, 0.5642], ["Ga", 0.499, 0.8324, 0.5649], ["Ga", 0.4997, 0.3337, 0.564], ["Ga", 0.667, 0.6674, 0.565], ["Ga", 0.8324, 0.9993, 0.5646], ["Ga", 0.6657, 0.1652, 0.5649], ["Ga", 0.8341, 0.5, 0.5639], ["Ga", 0.9993, 0.8327, 0.5642], ["Ga", 0.9989, 0.3332, 0.5641], ["N", 0.0, 0.5, 0.5501], ["N", 0.1667, 0.8333, 0.5501], ["N", 0.0, 0.0, 0.5501], ["N", 0.1667, 0.3333, 0.5501], ["N", 0.3333, 0.6667, 0.5501], ["N", 0.3333, 0.1667, 0.5501], ["N", 0.5, 0.5, 0.5501], ["N", 0.6667, 0.8333, 0.5501], ["N", 0.5, 0.0, 0.5501], ["N", 0.6667, 0.3333, 0.5501], ["N", 0.8333, 0.6667, 0.5501], ["N", 0.8333, 0.1667, 0.5501], ["Ga", 0.0, 0.5, 0.5067], ["Ga", 0.1667, 0.8333, 0.5067], ["Ga", 0.0, 0.0, 0.5067], ["Ga", 0.1667, 0.3333, 0.5067], ["Ga", 0.3333, 0.6667, 0.5067], ["Ga", 0.3333, 0.1667, 0.5067], ["Ga", 0.5, 0.5, 0.5067], ["Ga", 0.6667, 0.8333, 0.5067], ["Ga", 0.5, 0.0, 0.5067], ["Ga", 0.6667, 0.3333, 0.5067], ["Ga", 0.8333, 0.6667, 0.5067], ["Ga", 0.8333, 0.1667, 0.5067], ["N", 0.1667, 0.6667, 0.4925], ["N", 0.3333, 1.0, 0.4925], ["N", 0.1667, 0.1667, 0.4925], ["N", 0.3333, 0.5, 0.4925], ["N", 0.5, 0.8333, 0.4925], ["N", 0.5, 0.3333, 0.4925], ["N", 0.6667, 0.6667, 0.4925], ["N", 0.8333, 1.0, 0.4925], ["N", 0.6667, 0.1667, 0.4925], ["N", 0.8333, 0.5, 0.4925], ["N", 0.0, 0.8333, 0.4925], ["N", 1.0, 0.3333, 0.4925], ["Ga", 0.1667, 0.6667, 0.4492], ["Ga", 0.3333, 1.0, 0.4492], ["Ga", 0.1667, 0.1667, 0.4492], ["Ga", 0.3333, 0.5, 0.4492], ["Ga", 0.5, 0.8333, 0.4492], ["Ga", 0.5, 0.3333, 0.4492], ["Ga", 0.6667, 0.6667, 0.4492], ["Ga", 0.8333, 1.0, 0.4492], ["Ga", 0.6667, 0.1667, 0.4492], ["Ga", 0.8333, 0.5, 0.4492], ["Ga", 0.0, 0.8333, 0.4492], ["Ga", 1.0, 0.3333, 0.4492], ["N", 0.0, 0.5, 0.435], ["N", 0.1667, 0.8333, 0.435], ["N", 0.0, 0.0, 0.435], ["N", 0.1667, 0.3333, 0.435], ["N", 0.3333, 0.6667, 0.435], ["N", 0.3333, 0.1667, 0.435], ["N", 0.5, 0.5, 0.435], ["N", 0.6667, 0.8333, 0.435], ["N", 0.5, 0.0, 0.435], ["N", 0.6667, 0.3333, 0.435], ["N", 0.8333, 0.6667, 0.435], ["N", 0.8333, 0.1667, 0.435], ["Ga", 0.0, 0.5, 0.3916], ["Ga", 0.1667, 0.8333, 0.3916], ["Ga", 0.0, 0.0, 0.3916], ["Ga", 0.1667, 0.3333, 0.3916], ["Ga", 0.3333, 0.6667, 0.3916], ["Ga", 0.3333, 0.1667, 0.3916], ["Ga", 0.5, 0.5, 0.3916], ["Ga", 0.6667, 0.8333, 0.3916], ["Ga", 0.5, 0.0, 0.3916], ["Ga", 0.6667, 0.3333, 0.3916], ["Ga", 0.8333, 0.6667, 0.3916], ["Ga", 0.8333, 0.1667, 0.3916], ["N", 0.1667, 0.6667, 0.3774], ["N", 0.3333, 1.0, 0.3774], ["N", 0.1667, 0.1667, 0.3774], ["N", 0.3333, 0.5, 0.3774], ["N", 0.5, 0.8333, 0.3774], ["N", 0.5, 0.3333, 0.3774], ["N", 0.6667, 0.6667, 0.3774], ["N", 0.8333, 1.0, 0.3774], ["N", 0.6667, 0.1667, 0.3774], ["N", 0.8333, 0.5, 0.3774], ["N", 0.0, 0.8333, 0.3774], ["N", 1.0, 0.3333, 0.3774], ["H", 0.3333, 1.0, 0.3548], ["H", 0.1667, 0.1667, 0.3548], ["H", 0.3333, 0.5, 0.3548], ["H", 0.5, 0.8333, 0.3548], ["H", 0.6667, 0.6667, 0.3548], ["H", 0.6667, 0.1667, 0.3548], ["H", 0.8333, 0.5, 0.3548], ["H", 0.0, 0.8333, 0.3548], ["H", 1.0, 0.3333, 0.3548], ["Ga", 0.0017, 0.4976, 0.9999], ["Ga", 0.1599, 0.8318, 0.0002], ["Ga", 0.0047, 0.0127, 0.9999], ["Ga", 0.1717, 0.3356, 0.9996], ["Ga", 0.3293, 0.6651, 0.9992], ["Ga", 0.3359, 0.1692, 1.0], ["Ga", 0.5021, 0.5023, 0.9993], ["Ga", 0.67, 0.8321, 0.0017], ["Ga", 0.5021, 0.0024, 0.9993], ["Ga", 0.6729, 0.3359, 0.0014], ["Ga", 0.8313, 0.6655, 0.002], ["Ga", 0.8354, 0.1667, 0.0017], ["N", 0.1646, 0.6668, 0.0142], ["N", 0.3323, 0.9995, 0.0132], ["N", 0.1728, 0.172, 0.0151], ["N", 0.3366, 0.5035, 0.0139], ["N", 0.4992, 0.8325, 0.013], ["N", 0.5052, 0.3364, 0.0137], ["N", 0.6661, 0.6645, 0.0157], ["N", 0.8343, 0.0012, 0.0152], ["N", 0.667, 0.1672, 0.0148], ["N", 0.839, 0.5026, 0.0149], ["N", 0.9962, 0.838, 0.0138], ["N", 0.0047, 0.3339, 0.0146], ["Ga", 0.1664, 0.6665, 0.0574], ["Ga", 0.3333, 0.0001, 0.0569], ["Ga", 0.1675, 0.1676, 0.0577], ["Ga", 0.3339, 0.5005, 0.0571], ["Ga", 0.4993, 0.833, 0.0569], ["Ga", 0.5006, 0.3341, 0.0572], ["Ga", 0.6661, 0.6659, 0.0582], ["Ga", 0.8338, 0.0002, 0.0579], ["Ga", 0.6663, 0.1664, 0.0578], ["Ga", 0.8346, 0.5005, 0.058], ["Ga", 0.9995, 0.8345, 0.0573], ["Ga", 0.0013, 0.3337, 0.0576], ["N", 0.0, 0.5, 0.0717], ["N", 0.1667, 0.8333, 0.0717], ["N", 0.0, 0.0, 0.0717], ["N", 0.1667, 0.3333, 0.0717], ["N", 0.3333, 0.6667, 0.0717], ["N", 0.3333, 0.1667, 0.0717], ["N", 0.5, 0.5, 0.0717], ["N", 0.6667, 0.8333, 0.0717], ["N", 0.5, 0.0, 0.0717], ["N", 0.6667, 0.3333, 0.0717], ["N", 0.8333, 0.6667, 0.0717], ["N", 0.8333, 0.1667, 0.0717], ["Ga", 0.0, 0.5, 0.1151], ["Ga", 0.1667, 0.8333, 0.1151], ["Ga", 0.0, 0.0, 0.1151], ["Ga", 0.1667, 0.3333, 0.1151], ["Ga", 0.3333, 0.6667, 0.1151], ["Ga", 0.3333, 0.1667, 0.1151], ["Ga", 0.5, 0.5, 0.1151], ["Ga", 0.6667, 0.8333, 0.1151], ["Ga", 0.5, 0.0, 0.1151], ["Ga", 0.6667, 0.3333, 0.1151], ["Ga", 0.8333, 0.6667, 0.1151], ["Ga", 0.8333, 0.1667, 0.1151], ["N", 0.1667, 0.6667, 0.1293], ["N", 0.3333, 1.0, 0.1293], ["N", 0.1667, 0.1667, 0.1293], ["N", 0.3333, 0.5, 0.1293], ["N", 0.5, 0.8333, 0.1293], ["N", 0.5, 0.3333, 0.1293], ["N", 0.6667, 0.6667, 0.1293], ["N", 0.8333, 1.0, 0.1293], ["N", 0.6667, 0.1667, 0.1293], ["N", 0.8333, 0.5, 0.1293], ["N", 0.0, 0.8333, 0.1293], ["N", 1.0, 0.3333, 0.1293], ["Ga", 0.1667, 0.6667, 0.1727], ["Ga", 0.3333, 1.0, 0.1727], ["Ga", 0.1667, 0.1667, 0.1727], ["Ga", 0.3333, 0.5, 0.1727], ["Ga", 0.5, 0.8333, 0.1727], ["Ga", 0.5, 0.3333, 0.1727], ["Ga", 0.6667, 0.6667, 0.1727], ["Ga", 0.8333, 1.0, 0.1727], ["Ga", 0.6667, 0.1667, 0.1727], ["Ga", 0.8333, 0.5, 0.1727], ["Ga", 0.0, 0.8333, 0.1727], ["Ga", 1.0, 0.3333, 0.1727], ["N", 0.0, 0.5, 0.1869], ["N", 0.1667, 0.8333, 0.1869], ["N", 0.0, 0.0, 0.1869], ["N", 0.1667, 0.3333, 0.1869], ["N", 0.3333, 0.6667, 0.1869], ["N", 0.3333, 0.1667, 0.1869], ["N", 0.5, 0.5, 0.1869], ["N", 0.6667, 0.8333, 0.1869], ["N", 0.5, 0.0, 0.1869], ["N", 0.6667, 0.3333, 0.1869], ["N", 0.8333, 0.6667, 0.1869], ["N", 0.8333, 0.1667, 0.1869], ["Ga", 0.0, 0.5, 0.2303], ["Ga", 0.1667, 0.8333, 0.2303], ["Ga", 0.0, 0.0, 0.2303], ["Ga", 0.1667, 0.3333, 0.2303], ["Ga", 0.3333, 0.6667, 0.2303], ["Ga", 0.3333, 0.1667, 0.2303], ["Ga", 0.5, 0.5, 0.2303], ["Ga", 0.6667, 0.8333, 0.2303], ["Ga", 0.5, 0.0, 0.2303], ["Ga", 0.6667, 0.3333, 0.2303], ["Ga", 0.8333, 0.6667, 0.2303], ["Ga", 0.8333, 0.1667, 0.2303], ["N", 0.1667, 0.6667, 0.2444], ["N", 0.3333, 1.0, 0.2444], ["N", 0.1667, 0.1667, 0.2444], ["N", 0.3333, 0.5, 0.2444], ["N", 0.5, 0.8333, 0.2444], ["N", 0.5, 0.3333, 0.2444], ["N", 0.6667, 0.6667, 0.2444], ["N", 0.8333, 1.0, 0.2444], ["N", 0.6667, 0.1667, 0.2444], ["N", 0.8333, 0.5, 0.2444], ["N", 0.0, 0.8333, 0.2444], ["N", 1.0, 0.3333, 0.2444], ["H", 0.3333, 1.0, 0.267], ["H", 0.1667, 0.1667, 0.267], ["H", 0.3333, 0.5, 0.267], ["H", 0.5, 0.8333, 0.267], ["H", 0.6667, 0.6667, 0.267], ["H", 0.6667, 0.1667, 0.267], ["H", 0.8333, 0.5, 0.267], ["H", 0.0, 0.8333, 0.267], ["H", 1.0, 0.3333, 0.267], ["La", 0.2889, 0.2988, 0.8522], ["O", 0.3126, 0.3135, 0.9119], ["O", 0.5883, 0.4129, 0.8157], ["La", 0.3119, 0.8588, 0.931], ["La", 0.8378, 0.5679, 0.7492], ["O", 0.1629, 0.8377, 0.6606], ["O", 0.7446, 0.5682, 0.8557], ["Be", 0.2219, 0.4798, 0.6741], ["O", 0.9436, 0.5038, 0.8747], ["La", 0.3474, 0.2641, 0.7722], ["O", 0.2017, 0.3483, 0.9588], ["Be", 0.1016, 0.482, 0.7797], ["Be", 0.8365, 0.3101, 0.9488], ["O", 0.3383, 0.8974, 0.809], ["O", 0.7648, 0.2546, 0.7339], ["O", 0.1708, 0.3344, 0.6588], ["Be", 0.4439, 0.0067, 0.7864], ["O", 0.4662, 0.8032, 0.9037], ["O", 0.323, 0.0827, 0.85], ["Be", 0.8491, 0.4024, 0.8983], ["O", 0.1575, 0.1973, 0.7034], ["Be", 0.4994, 0.6077, 0.828], ["Be", 0.5462, 0.3976, 0.7303], ["La", 0.9525, 0.2542, 0.7066], ["O", 0.6686, 0.4717, 0.7079], ["O", 0.9176, 0.2201, 0.7831], ["Be", 0.8388, 0.9006, 0.7443], ["O", 0.4548, 0.7859, 0.716], ["Be", 0.1677, 0.187, 0.6699], ["Be", 0.9438, 0.3033, 0.8143], ["O", 0.4862, 0.5373, 0.8594], ["O", 0.5452, 0.0196, 0.7614], ["La", 0.7534, 0.789, 0.8687], ["O", 0.1284, 0.8167, 0.96], ["O", 0.4487, 0.9532, 0.6654], ["O", 0.6902, 0.816, 0.9618], ["Be", 0.2081, 0.9276, 0.7399], ["Be", 0.3033, 0.0362, 0.8823], ["Be", 0.716, 0.1266, 0.8466], ["Be", 0.3556, 0.6033, 0.7965], ["Be", 0.2841, 0.281, 0.9458], ["O", 0.3492, 0.1992, 0.9595], ["O", 0.8747, 0.6204, 0.8011], ["O", 0.1775, 0.9443, 0.9006], ["La", 0.9609, 0.8615, 0.9337], ["Be", 0.0961, 0.581, 0.884], ["O", 0.8249, 0.2717, 0.9137], ["Be", 0.0685, 0.9168, 0.774], ["Be", 0.7909, 0.5087, 0.9454], ["O", 0.2744, 0.9191, 0.7113], ["Be", 0.6796, 0.4889, 0.6731], ["O", 0.1962, 0.4546, 0.7083], ["O", 0.6495, 0.0103, 0.7046], ["O", 0.4045, 0.3906, 0.714], ["O", 0.5235, 0.524, 0.9583], ["La", 0.4111, 0.5718, 0.9172], ["Be", 0.0903, 0.1173, 0.7325], ["Be", 0.2965, 0.9046, 0.6781], ["Be", 0.2397, 0.3439, 0.7191], ["O", 0.9912, 0.6421, 0.7073], ["O", 0.719, 0.3574, 0.9604], ["O", 0.1319, 0.1881, 0.8062], ["O", 0.2513, 0.6054, 0.7748], ["La", 0.0062, 0.8686, 0.6936], ["O", 0.6428, 0.8504, 0.6655], ["Be", 0.8511, 0.5809, 0.8803], ["O", 0.3998, 0.4872, 0.8017], ["Be", 0.4968, 0.1758, 0.8612], ["O", 0.5325, 0.4977, 0.6634], ["O", 0.8169, 0.7612, 0.7269], ["La", 0.0266, 0.2272, 0.9199], ["Be", 0.1408, 0.5401, 0.9438], ["O", 0.1644, 0.0363, 0.7476], ["Be", 0.5622, 0.5233, 0.7929], ["O", 0.8323, 0.1746, 0.9614], ["O", 0.6575, 0.6684, 0.8129], ["Be", 0.604, 0.2679, 0.8097], ["Be", 0.6655, 0.666, 0.9489], ["Be", 0.295, 0.0173, 0.8169], ["O", 0.3116, 0.6287, 0.6633], ["O", 0.1478, 0.2722, 0.7517], ["O", 0.5053, 0.0042, 0.9582], ["O", 0.8195, 0.1438, 0.663], ["O", 0.5184, 0.2453, 0.7406], ["O", 0.0614, 0.455, 0.8127], ["Be", 0.9401, 0.5778, 0.6768], ["Be", 0.0585, 0.2208, 0.7804], ["O", 0.4517, 0.0726, 0.8931], ["Be", 0.5862, 0.4566, 0.8536], ["O", 0.107, 0.7982, 0.7597], ["O", 0.8024, 0.6411, 0.9602], ["O", 0.7155, 0.2916, 0.7848], ["O", 0.6756, 0.865, 0.7507], ["Be", 0.516, 0.8746, 0.6862], ["O", 0.0227, 0.053, 0.96], ["O", 0.5754, 0.5017, 0.7588], ["La", 0.204, 0.662, 0.7254], ["O", 0.6636, 0.6908, 0.9142], ["O", 0.6071, 0.1728, 0.84], ["O", 0.6624, 0.346, 0.66], ["O", 0.9416, 0.7459, 0.8854], ["O", 0.0384, 0.0377, 0.6592], ["O", 0.1335, 0.9519, 0.8074], ["O", 0.6657, 0.9674, 0.8527], ["Be", 0.9545, 0.1303, 0.8504], ["O", 0.8702, 0.9888, 0.9049], ["O", 0.9294, 0.034, 0.7247], ["O", 0.4465, 0.7145, 0.8206], ["O", 0.1587, 0.5346, 0.9096], ["O", 0.986, 0.481, 0.6633], ["O", 0.5161, 0.3191, 0.8719], ["O", 0.0801, 0.222, 0.8706], ["O", 0.8344, 0.6297, 0.6627], ["Be", 0.7294, 0.0022, 0.6774], ["La", 0.4321, 0.8681, 0.8542], ["Be", 0.745, 0.5773, 0.8205], ["Be", 0.6276, 0.1993, 0.7571], ["Be", 0.0961, 0.8111, 0.8818], ["La", 0.7299, 0.9268, 0.7991], ["O", 0.99, 0.4608, 0.7567], ["O", 0.8708, 0.2034, 0.84], ["Be", 0.5823, 0.9259, 0.7364], ["Be", 0.0349, 0.0186, 0.8115], ["La", 0.6776, 0.9756, 0.9282], ["O", 0.1769, 0.7372, 0.8706], ["La", 0.0946, 0.6931, 0.8118], ["La", 0.5822, 0.6606, 0.7135], ["La", 0.5263, 0.283, 0.923], ["O", 0.4318, 0.1385, 0.7967], ["O", 0.3326, 0.217, 0.6625], ["O", 0.2873, 0.6468, 0.9583], ["O", 0.7765, 0.4852, 0.9116], ["Be", 0.85, 0.3071, 0.7659], ["O", 0.9271, 0.9285, 0.7779], ["Be", 0.415, 0.3621, 0.6789], ["O", 0.921, 0.9866, 0.8362], ["O", 0.9921, 0.4649, 0.9583], ["La", 0.5816, 0.184, 0.6965]]}, "definitions": "The barrier for holes is the channel's valence edge less the insulator's, and that for electrons is the insulator's conduction edge less the channel's. By our own rule, the glass's valence edge passes over one filled level for every 20 anions, which in oxides usually puts it 0.2 to 0.7 eV under the highest, and with nitrogen can put it further. Its conduction edge passes over up to as many empty levels that are spread over fewer than ten atoms.", "run_times": ["r²SCAN and HSE06 on the channel's crystal (4 atoms): 11 s on 16 vCPUs (Intel Xeon).", "melt, quench and vibrations of the glass with PET-MAD, 6 runs (129 atoms): 2,774 to 3,009 s each on 4 vCPUs (AMD EPYC).", "r²SCAN relaxation of the glass in the DFT code, 6 runs (129 atoms): 213 to 464 s each on 16 vCPUs (AMD EPYC, Intel Xeon).", "levels of the glass in the DFT code, once with HSE06 and twice with dielectric-dependent PBE0, 6 runs (129 atoms): 229 to 921 s each on 16 vCPUs (AMD EPYC, Intel Xeon).", "melt and quench of the insulator on the channel with PET-MAD, 10 runs (306 atoms): 874 to 2,313 s each on 16 vCPUs (AMD EPYC, Intel Xeon).", "r²SCAN relaxation of the stack in the DFT code, 10 runs (396 atoms): 317 to 1,537 s each on 16 vCPUs (AMD EPYC, Intel Xeon)."]}